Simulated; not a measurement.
{"formula": "CsV2WO8", "space_group": "P-3m1", "property": "magnetic ground state among collinear orders", "method": {"name": "r²SCAN+U (U = 1 eV on V and 3 eV on W)", "program": "dft", "known_error": "On oxides and halides with a U in our tests, it told rightly whether a magnet has a net moment or is an antiferromagnet in 158 of 184, missed measured ordered moments by 0.3 μB on average, and gave an order to 10 of 11 that really have none. Its competing phases and elements may have used any of our builds. Put on one zero, their energies agreed within 0.13 meV per atom in nine of ten, but about one magnetic run in fifty ended in another state."}, "notes": ["The moments are spins alone, and a site's is that within a sphere whose radius is about 0.4 of its atom's shortest bond. That holds only a third to three quarters of a 4d or 5d ion's spin.", "A label such as O2 counts that element's sites, in the structure's order.", "The values with spin–orbit coupling rest on a further run, with no atom moved and the spins started along c. All the others leave it out.", "The polarisation is averaged over about 0.1 eV.", "The magnetic orders were compared without spin–orbit coupling, which is strong on W, and can change which is lowest.", "A U can give moments to a compound with one d electron that really has none, as it does the metal SrVO₃, and VO₂, whose ions really pair."], "caution": "Some of these results are doubtful; see the notes after them.", "structure": {"cell": {"a": 5.57, "c": 8.205}, "sites": [["Cs", "1a", 0, 0, 0], ["V", "2d", "1/3", "2/3", 0.2907], ["W", "1b", 0, 0, 0.5], ["O", "2d", "1/3", "2/3", 0.0937], ["O", "6i", 0.1618, 0.8382, 0.3626]], "relaxed_in": "r²SCAN+U (U = 1 eV on V and 3 eV on W)", "starting_structure": "a calculated one from the Alexandria database"}, "values": {"magnetic_order": "ferromagnetic", "kind_of_order_is_decided_in_this_method": false, "net_moment_μB_per_formula_unit": 1.0, "magnetisation_T": 0.053, "site_moments_μB": {"V": 0.2, "W": 0.32, "O2": -0.04}, "spin_polarisation_at_fermi_level_percent": 100, "whole_band_gap_of_the_insulating_spin_eV": 3.2, "with_spin_orbit": {"sizes_of_spin_moments_μB": {"V": 0.18, "W": 0.33}, "net_spin_moment_μB_per_formula_unit": 0.99}, "without_it_on_the_same_k_points": {"sizes_of_spin_moments_μB": {"V": 0.2, "W": 0.32}, "net_spin_moment_μB_per_formula_unit": 1.0}, "list_of_orders": [{"order": "spins opposed in none of the W–W pairs at 5.57 Å and all of the V–V pairs at 5.75 Å", "energy_meV_per_magnetic_atom": -0.1}, {"order": "parallel spins", "energy_meV_per_magnetic_atom": 0}, {"order": "spins opposed in 2/3 of the W–W pairs at 5.57 Å (0.1 μB on V)", "energy_meV_per_magnetic_atom": 24}]}, "ground_state": {"method": "r²SCAN+U", "program": "dft", "energy_above_hull_meV_per_atom": 45}, "notes_on_the_results": {"notes": ["By their coarse meshes of k-points, the list's energies can be several meV off.", "The magnetic order is undecided, since the lowest states are too close to rank with confidence. One of them has opposed spins and no net moment, and the values are for another. The pairs that O bridges at over 140° are V–O–W at 3.65 Å (164°).", "This is the lowest state found from ten collinear starts. The list's distances and energies, per V or W atom, are from rougher runs with fewer k-points, on the structure relaxed from parallel spins. With the full k-points, and relaxed only where that promised a gain, the best other state lies 0.1 meV per V or W atom higher. The list leaves out the state without moments, which lies at +52.", "The V and W ions lie on a symmetry axis and, by a rough count from the net moment, may have their d level partly filled, and no run started from a Jahn–Teller distortion that alternates from ion to ion. So r²SCAN+U could have missed a gap that needs such a distortion, or an order of the orbitals or charges.", "The electrons with a U may settle in several states, and this is the lowest that a search found in this cell. A run that starts from free atoms' orbitals, with high parallel spins, ends instead in another metallic state. That lies 3 meV per atom above the lowest state that a search of the orbitals finds, with both on a starting guess that a learned potential had relaxed and DFT hadn't.", "The ground state's Fermi level lies about 0.7 eV above a gap of about 2.0 eV, with 1 electron between them for every 12 atoms. It is a half-metal, with its gap in the minority spin.", "The crystal comes out as a metal with its U, which suits insulators: a U favours moments, and an order of charges or orbitals that would open a gap can be missed."]}}